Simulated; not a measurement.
{"formula": "KOsOF4", "space_group": "C2/m", "property": "refractive index and optical absorption", "method": {"name": "r²SCAN by independent particles, moved to HSE06's gap, without excitons, local fields, phonons or spin–orbit coupling", "program": "dft", "known_error": "We have no test on magnets, and in our tests on 54 other crystals with direct gaps over 1.2 eV, it missed the refractive index measured below the gap by 3% on average."}, "notes": ["Spin–orbit coupling, which is left out, may change the gap and this spectrum.", "The onsets share the error of HSE06's gap. In our one test on a magnet of a 4d or 5d metal HSE06's gap was about 2 eV wider than the measured one, and in 44 magnetic insulators of 3d metals it missed by 0.7 eV on average.", "The remaining notes are on the crystal's structure and ground state.", "With spin–orbit coupling a gap in r²SCAN is usually too narrow, so it needn't be nearer the real one than the gap without.", "The magnetic orders were compared without spin–orbit coupling, which is strong on Os, and can change which is lowest.", "r²SCAN can choose the wrong magnetic order, or give one to a crystal that really has none."], "caution": "Some of these results are doubtful; see the notes after them.", "structure": {"cell": {"a": 9.191, "b": 3.721, "c": 6.397, "beta": 114.44}, "sites": [["K", "2a", 0, 0, 0], ["Os", "2d", 0, 0.5, 0.5], ["O", "2c", 0, 0, 0.5], ["F", "4i", 0.3305, 0, 0.1965], ["F", "4i", 0.3642, 0, 0.6612]], "relaxed_in": "r²SCAN", "starting_structure": "a guess, made by putting other elements into another crystal's structure, and relaxing or resizing it with learned potentials"}, "values": {"refractive_index_at_long_wavelengths": 2.24, "electronic_permittivity": 5.02, "refractive_index_at_589_nm": 2.75, "refractive_index_at_589_nm_by_polarisation": {"perpendicular to the bc plane": 1.65, "along c": 1.7, "along b": 4.14}, "birefringence_at_long_wavelengths": 1.466, "birefringence_at_589_nm": 2.485, "abbe_number": null, "onset_of_direct_absorption_at_1_per_μm_eV": 2.58, "onset_above_band_gap_eV": 0.06, "onset_of_direct_absorption_at_10_per_μm_eV": 2.72, "direct_absorption_at_589_nm_per_μm": 0, "efficiency_of_an_ideal_solar_cell_0.5_μm_thick_by_direct_absorption_percent": 10.5}, "ground_state": {"method": "r²SCAN", "program": "dft", "energy_above_hull_meV_per_atom": 0, "magnetic_order": "antiferromagnetic"}, "notes_on_the_results": {"notes": ["Every transition is moved up by 1.35 eV, which makes the least direct gap 2.57 eV, as in HSE06. The band gap in HSE06 is 2.52 eV, and without phonons nothing is absorbed between the two.", "The transition across r²SCAN's least direct gap is weak: its Kane energy 2|p|²/m is 0.08 eV, as a mean over polarisations. The first transition at that point whose mean Kane energy is 1 eV or more lies 0.21 eV higher.", "Some polarisation reaches 1 per μm at 2.57 eV, and at 3.53 eV all of them do, a spread of 0.96 eV. The first polarisation lies at 15° from b and the last perpendicular to the bc plane, 77° apart.", "Up to 10 eV, the mean ε₂, smoothed by 0.1 eV, has peaks of 24 at 2.9 eV, 2.0 at 6.2 eV, 3.1 at 6.8 eV and 1.9 at 8.1 eV.", "The mean index rises by 1.0838 from 656 to 486 nm, for an Abbe number of 1.6, which doesn't count, since the crystal absorbs at or near those wavelengths.", "Sunlight (AM1.5G) offers 5.9 mA/cm² above the band gap of 2.52 eV, of which a film 500 nm thick on a mirror, with no reflection at its front, absorbs 5.1. With only the radiative loss of a perfect absorber with that gap, a film's efficiency would be 10.5%. That is as uncertain as the absorption near the edge.", "The shift exceeds the gap that it corrects, so the strength of the absorption near the edge is uncertain. Where that absorption is strong, the index is uncertain too, even at long wavelengths. In a magnet one shift for all transitions is crude, and those within an ion's own shell, which colour many such crystals, are missing. If p, d or f levels of Os form a band edge, spin–orbit coupling mixes them, which can brighten a weak or forbidden transition, though not one that parity forbids, and can shrink the spread between polarisations.", "The remaining notes are on the crystal's structure and ground state.", "Without a U, the gap in r²SCAN of a compound with moments on an open d shell can be several times too narrow."]}, "run_times": {"this_property": ["HSE06 single point with band energies (14 atoms, 45 k-points, bands at 9 k-points, spin-polarised): 46 s on 16 vCPUs (Intel Xeon).", "r²SCAN single point with independent-particle optics (14 atoms, 200 k-points, 112 bands, k·p interpolation between the k-points, spin-polarised): 96 s on 16 vCPUs (Intel Xeon).", "r²SCAN single point with independent-particle optics (14 atoms, 200 k-points, 1 k-point for the optics, 29 empty bands, spin-polarised): 35 s on 16 vCPUs (Intel Xeon).", "Together these used 47 vCPU-minutes."]}}